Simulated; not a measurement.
{"formula": "Sr2GaRuO6", "space_group": "Fm-3m", "property": "electric field gradients and quadrupole couplings", "method": {"name": "r²SCAN", "program": "dft", "known_error": "In our tests on 74 crystals, none a known magnet or with a U, 83 quadrupole couplings lay typically 10% from the measured ones, but small ones can be far off, and in four salts with nearly degenerate d orbitals Fe's Mössbauer splittings were mostly 1.6 to 3 times too large."}, "notes": ["The gradients are for atoms at rest. Vzz is the tensor's principal value of largest size. A coupling is the size of eQVzz/h, for the isotope's tabulated quadrupole moment Q (Stone, IAEA, INDC(NDS)-0833, 2021).", "The gradients are those of the magnetic state, whose order, uneven filling of the orbitals or slight distortion can give a site a gradient or an asymmetry that the structure's symmetry forbids. Where it makes a site's atoms differ, the largest is given. An NQR line leaves out the hyperfine field of that order, which would split it.", "The remaining notes are on the crystal's structure and ground state.", "r²SCAN can choose the wrong magnetic order, or give one to a crystal that really has none."], "caution": "The crystal's structure or ground state is in some doubt; see the notes after the results.", "values": {"sites": {"Sr": {"Vzz_1e21_V_per_m2": 0.076, "asymmetry": 0.0, "isotope": "87Sr", "quadrupole_coupling_size_MHz": 0.562, "highest_NQR_line_MHz": 0.094}, "Ga": {"Vzz_1e21_V_per_m2": -0.012, "asymmetry": 0.0, "isotope": "69Ga", "quadrupole_coupling_size_MHz": 0.048, "highest_NQR_line_MHz": 0.024}, "Ru": {"Vzz_1e21_V_per_m2": -0.145, "asymmetry": 0.0, "isotope": "101Ru", "quadrupole_coupling_size_MHz": 1.61, "highest_NQR_line_MHz": 0.483}, "O": {"Vzz_1e21_V_per_m2": 9.47, "asymmetry": 0.03, "Vzz_axis": "along ⟨100⟩ (along its bonds to Ga and Ru)", "isotope": "17O", "quadrupole_coupling_size_MHz": 5.86, "highest_NQR_line_MHz": 1.76}}}, "structure": {"cell": {"a": 7.804}, "sites": [["Sr", "8c", 0.25, 0.25, 0.25], ["Ga", "4a", 0, 0, 0], ["Ru", "4b", 0.5, 0.5, 0.5], ["O", "24e", 0.2511, 0, 0]], "relaxed_in": "r²SCAN", "starting_structure": "a calculated one from the Alexandria database"}, "ground_state": {"method": "r²SCAN", "program": "dft", "energy_above_hull_meV_per_atom": 0, "magnetic_order": "antiferromagnetic"}, "notes_on_the_results": {"notes": ["Among the atoms of O, Vzz lies along 3 different directions.", "By Löwdin's projections, O's p orbital along the axis of Vzz holds 1.51 electrons, and the two across it 1.73 each on average. These counts move charge from anions to cations, so they compare only between sites with like neighbours, and to about 0.03 electron. In our tests such counts followed large changes of a gradient, but not always those of about 10%.", "The remaining notes are on the crystal's structure and ground state.", "Without a U, the gap in r²SCAN of a compound with moments on an open d shell can be several times too narrow.", "The ground state leaves out spin–orbit coupling, which is strong on Ru, and can change or remove the moments, and with them the order and any gap."]}, "run_times": {"this_property": ["r²SCAN single point with electric field gradients (20 atoms, 150 k-points, spin-polarised): 43 s on 4 vCPUs (AMD EPYC).", "r²SCAN single point (20 atoms, 150 k-points, spin-polarised): 48 s on 4 vCPUs (AMD EPYC).", "Together these used 6.1 vCPU-minutes."]}}